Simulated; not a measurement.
{"formula": "Pt2Ge3", "space_group": "Pnma", "property": "lattice thermal conductivity", "of": {"temperature_K": 300}, "method": {"name": "harmonic phonons by finite displacements in r²SCAN", "program": "Our DFT code for the forces and phonopy 4.13 for the interpolation, with our own scripts for the force constants and sums", "known_error": "In our tests of r²SCAN, 11 of 136 crystals with a measured structure had an imaginary mode, and in 7 crystals whose lowest mode was at 20i to 73i cm⁻¹, VASP's lay within 9 cm⁻¹ of it."}, "notes": ["The electrons are smeared by 0.15 eV, which weakens any anomaly that comes from the Fermi surface.", "In a metal an imaginary mode can depend on the functional: in our test on a compound without moments, one of about 70i cm⁻¹ in r²SCAN was a real 75 in PBEsol.", "The k-points can move a metal's low modes far: in our tests a denser mesh raised one by half in one metal, and made a large imaginary one real in another.", "Wavevectors q are in the reciprocal axes of the conventional cell.", "The values leave out spin–orbit coupling."], "caution": "Some of these results are doubtful; see the notes after them.", "structure": {"cell": {"a": 16.414, "b": 3.452, "c": 6.212}, "sites": [["Pt", "4c", 0.0067, 0.25, 0.1964], ["Pt", "4c", 0.3295, 0.25, 0.2077], ["Ge", "4c", 0.0707, 0.25, 0.5621], ["Ge", "4c", 0.2682, 0.25, 0.8401], ["Ge", "4c", 0.3883, 0.25, 0.5885]], "relaxed_in": "r²SCAN", "starting_structure": "a calculated one from the Materials Project"}, "values": {"conductivity_W_per_m_K": null}, "ground_state": {"method": "r²SCAN", "program": "our DFT code", "energy_above_hull_meV_per_atom": 0, "magnetic_order": "none"}, "notes_on_the_results": {"notes": ["No conductivity was calculated, since the Boltzmann equation needs every phonon to be real.", "The imaginary modes weren't calculated again with more k-points, although too few can make one where the bands are steep.", "There are imaginary modes at 4 of the 8 wavevectors that were calculated. The lowest calculated mode is 36i cm⁻¹ at q = (0, 1/2, 1/2). It has 71% of its kinetic energy on Pt and 29% on Ge. Pt moves furthest. So the crystal, as calculated, would distort at 0 K, unless zero-point motion prevents it. Heat can make such a structure stable, which harmonic phonons can't show.", "The remaining notes are on the crystal's structure and ground state.", "An estimate puts this formula's other structure higher. It rests on a stored DFT result in ABINIT's r²SCAN, shifted by a fit to the scale of our DFT code's r²SCAN. Only the shift depends on a structure that a learned potential relaxed."]}, "run_times": {"this_property": ["Our DFT code, r²SCAN single point (20 atoms, 128 k-points): 44 s on 4 vCPUs (AMD EPYC).", "Our DFT code, r²SCAN single point, 82 runs: from 30 s (20 atoms, 128 k-points) to 3.2 min (40 atoms, 64 k-points) on 16 vCPUs (AMD EPYC), summing to 2.1 h.", "phonopy, phonon spectrum and thermal properties from given force constants (20 atoms): 2 s on 4 vCPUs (AMD EPYC).", "phonopy, phonon density of states from given force constants (20 atoms): 2 s on 4 vCPUs (AMD EPYC).", "Together these used 34 vCPU-hours."]}}